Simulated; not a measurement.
{"material": "A free film of tetragonal (P4₂/nmc) HfO2 with (101) faces, 6 layers of cations thick, at its crystal's own lattice, bare, doped with 1 × (1 Ti for Hf) in the cell", "series": ["A free film of HfO2, 6 layers of cations thick, with 4 in each, at its crystal's own lattice, doped with 1 × (1 Ti for Hf) in the cell. What changes is the phase and its face.", "A free film of tetragonal (P4₂/nmc) HfO2 with (101) faces, 6 layers of cations thick, at its crystal's own lattice, bare, doped with 1 × (a dopant's neutral group) in the cell. What changes is the dopant.", "A free film of a compound in the phase tetragonal (P4₂/nmc) with (101) faces, 6 layers of cations thick, at its crystal's own lattice, bare, doped with 1 × (1 Ti for the host's cation) in the cell. What changes is the compound.", "A free film of tetragonal (P4₂/nmc) HfO2 with (101) faces, 6 layers of cations thick, at its crystal's own lattice, with both faces ended alike, doped with 1 × (1 Ti for Hf) in the cell. What changes is the ending."], "method": "Plane-wave PAW DFT in VASP 6.6.1, with static nuclei and a 600 eV cutoff, on a neutral periodic film of Hf23TiO48 with 14 Å of vacuum and a dipole correction. It was cut from the crystal's r²SCAN+rVV10 structure (indexed on a cell of 3.565, 3.565 and 5.157 Å at 90.0°, 90.0° and 90.0°), with a face of 7.131 × 7.212 Å at 60.4°. Energies are on a 1×2 k-mesh that is shifted off Γ. Levels are on a 2×2 one with Γ, which can miss a band's edge, and so are HSE06's energies, as differences from r²SCAN+rVV10's. One-shot HSE06 is HSE06's energy and levels on r²SCAN+rVV10's orbitals, without self-consistency. There is no vibrational energy, substrate or electrode. The cell has 24 cation sites, 4 in each layer, so the dopants aren't dilute. At each depth the learned potential PET-MAD, with an electrostatic term of ours, searched their sites and surroundings, from the undoped film's r²SCAN+rVV10 structure. The dopants stay in the named layers of cations, or for an anion beside them, and anything that only balances their charge may lie about a layer further. The middle is only 2 layers under a face's, so it isn't the bulk. It is both central layers, which dopants may share, so the sign of the vacuum's step there can depend on which the search took. r²SCAN+rVV10 relaxed the lowest few, with every atom free and steps from PET-MAD, and the other functionals' values are single points on the lowest that keeps the phase, or failing that the lowest. For the solution energy the undoped film takes up 1 cation of rutile TiO2 and gives off 1 cation of monoclinic HfO2. By our own mark, a doped film keeps its phase if the bonds of the half of its cations that lie furthest from the dopants are, as vectors, within 0.16 Å of the undoped film's on average.", "known_errors": ["r²SCAN+rVV10's segregation energies, against 4 estimated from annealed surfaces (Y in ZrO2 and Al2O3, Ca in MgO and Mg in Al2O3): 143% off on average (our mark is 50%), and 3 are too large in size; 4 of 4 have the right sign. This missed our marks. Their trends across dopants, and the solution energies, are unchecked.", "The crystals' ionisation energies in HSE06, one-shot or self-consistent, against 9 from photoemission on oxides and GaN: 7% off on average (our mark is 10%), and 3 are too large in size; the changes between them are 71% off (mark 50%), and 24 of 27 go the right way. This missed our marks.", "A search with twice the effort, from another seed, found a lower form, by over 0.05 eV a cell, in 3 of 35 of the dopants' depths that keep their phase. The largest gain was 1.05 eV a cell, or 70% of their mean solution energy.", "In PBEsol, Quantum ESPRESSO's energies for each area differ from VASP's by 1.1% on average, in 82 of our bare films.", "On average over the 348 of our bare HfO2 films that had both, one-shot HSE06 differs from self-consistent HSE06 by 0.3% in the energy for each area, +0.05 eV (+0.6%) in the ionisation energy and +0.13 eV (+2.5%) in the gap.", "Another code, our DFT code, with its own PAW files, puts the polar, antipolar and tetragonal crystals' r²SCAN+rVV10 energies over the monoclinic's within 2.1 meV per cation of VASP's, and within 3.5%.", "A dopant's own empty level may be further off. One-shot gaps are wider than self-consistent ones by 10% in TiO2, 32% in CeO2, and within 5% of them in our other compounds that had both.", "A doped film often has several nearly tied forms, and which is lowest can change the vacuum's step by 1 eV, or as much as its whole size."], "doubts": ["Some of these results are doubtful; see the notes after them."], "thickness_at_the_crystal's_density_nm": 1.76, "segregation_energy_eV_per_Ti": {"about": "The film's energy with the dopants there, over that with them in its middle.", "in the top layer": {"r²SCAN+rVV10": -0.885, "r²SCAN": -1.095, "PBEsol": -0.838, "LDA": -0.496, "one-shot HSE06": -1.277, "methods_agree_on_the_sign": "yes"}, "in the second layer": {"r²SCAN+rVV10": -0.063, "r²SCAN": -0.085, "PBEsol": -0.083, "LDA": -0.093, "one-shot HSE06": -0.133, "methods_agree_on_the_sign": "yes"}}, "about_the_edges": "Against the vacuum beside each face. The film's own edges are its last filled and first empty levels, wherever in the film they lie.", "the_undoped_film's_own_edges_eV": {"r²SCAN+rVV10": {"top": {"ionisation_energy": 7.16, "electron_affinity": 2.4}, "bottom": {"ionisation_energy": 7.15, "electron_affinity": 2.4}, "gap": 4.76}, "one-shot HSE06": {"top": {"ionisation_energy": 7.91, "electron_affinity": 1.93}, "bottom": {"ionisation_energy": 7.9, "electron_affinity": 1.93}, "gap": 5.97}}, "about_the_sites": "Coordinations are Hoppe's effective ones, with their weighted bond lengths, and charges are Bader's.", "with_the_dopants": {"in the top layer": {"search": "PET-MAD relaxed 254 starts, of which 126 left the phase, and r²SCAN+rVV10 relaxed 7. Of PET-MAD's starts, 8 came from the forms that like dopants or hosts take. The others ended +0.00 (out of the phase), +0.01 (out of the phase), +0.01 (out of the phase), +0.30 (out of the phase), +0.30 (out of the phase) and +0.45 (out of the phase) eV from this one.", "r²SCAN+rVV10_change_in_the_bonds_far_from_them_A": 0.49, "that_change_in_each_layer_from_the_top_A": [0.56, 0.48, 0.48, 0.49, 0.5, 0.48], "solution_energy_eV_per_Ti": {"r²SCAN+rVV10": -0.696, "r²SCAN": -0.913, "PBEsol": -0.675, "LDA": -0.303, "one-shot HSE06": -1.036, "methods_agree_on_the_sign": "yes"}, "change_from_the_undoped_film_in_the_top's_vacuum_over_the_bottom's_eV": {"r²SCAN+rVV10": 2.41, "r²SCAN": 2.42, "PBEsol": 2.19, "LDA": 2.18}, "the_film's_own_edges_eV": {"r²SCAN+rVV10": {"top": {"ionisation_energy": 7.28, "electron_affinity": 4.58}, "bottom": {"ionisation_energy": 4.87, "electron_affinity": 2.17}, "gap": 2.7}, "one-shot HSE06": {"top": {"ionisation_energy": 8.03, "electron_affinity": 4.16}, "bottom": {"ionisation_energy": 5.61, "electron_affinity": 1.74}, "gap": 3.87}}, "r²SCAN+rVV10_sites": [{"what": "Ti", "depth_under_the_top_layer_A": -0.15, "coordination": 3.6, "bond_A": 1.874, "bader_charge_e": 2.26}]}, "in the second layer": {"search": "PET-MAD relaxed 183 starts, of which 4 left the phase, and r²SCAN+rVV10 relaxed 4. Of PET-MAD's starts, 9 came from the forms that like dopants or hosts take. The others ended -0.47 (out of the phase), +0.00 and +0.02 eV from this one.", "r²SCAN+rVV10_change_in_the_bonds_far_from_them_A": 0.01, "that_change_in_each_layer_from_the_top_A": [0.24, 0.17, 0.08, 0.02, 0.01, 0.0], "solution_energy_eV_per_Ti": {"r²SCAN+rVV10": 0.126, "r²SCAN": 0.097, "PBEsol": 0.08, "LDA": 0.1, "one-shot HSE06": 0.108, "methods_agree_on_the_sign": "yes"}, "change_from_the_undoped_film_in_the_top's_vacuum_over_the_bottom's_eV": {"r²SCAN+rVV10": 0.01, "r²SCAN": 0.01, "PBEsol": -0.01, "LDA": -0.01}, "the_film's_own_edges_eV": {"r²SCAN+rVV10": {"top": {"ionisation_energy": 7.15, "electron_affinity": 3.81}, "bottom": {"ionisation_energy": 7.14, "electron_affinity": 3.81}, "gap": 3.34}, "one-shot HSE06": {"top": {"ionisation_energy": 7.89, "electron_affinity": 2.82}, "bottom": {"ionisation_energy": 7.88, "electron_affinity": 2.81}, "gap": 5.07}}, "r²SCAN+rVV10_sites": [{"what": "Ti", "depth_under_the_top_layer_A": 2.97, "coordination": 4.8, "bond_A": 1.931, "bader_charge_e": 2.33}]}, "in the middle": {"search": "PET-MAD relaxed 181 starts, of which 5 left the phase, and r²SCAN+rVV10 relaxed 3. Of PET-MAD's starts, 7 came from the forms that like dopants or hosts take. The others ended +0.00 and +0.04 eV from this one.", "r²SCAN+rVV10_change_in_the_bonds_far_from_them_A": 0.05, "that_change_in_each_layer_from_the_top_A": [0.08, 0.13, 0.17, 0.11, 0.05, 0.03], "solution_energy_eV_per_Ti": {"r²SCAN+rVV10": 0.189, "r²SCAN": 0.182, "PBEsol": 0.163, "LDA": 0.193, "one-shot HSE06": 0.242, "methods_agree_on_the_sign": "yes"}, "change_from_the_undoped_film_in_the_top's_vacuum_over_the_bottom's_eV": {"r²SCAN+rVV10": -0.01, "r²SCAN": -0.01, "PBEsol": -0.01, "LDA": -0.01}, "the_film's_own_edges_eV": {"r²SCAN+rVV10": {"top": {"ionisation_energy": 7.12, "electron_affinity": 3.74}, "bottom": {"ionisation_energy": 7.12, "electron_affinity": 3.75}, "gap": 3.38}, "one-shot HSE06": {"top": {"ionisation_energy": 7.87, "electron_affinity": 2.75}, "bottom": {"ionisation_energy": 7.88, "electron_affinity": 2.75}, "gap": 5.12}}, "r²SCAN+rVV10_sites": [{"what": "Ti", "depth_under_the_top_layer_A": 5.74, "coordination": 4.2, "bond_A": 1.897, "bader_charge_e": 2.32}]}}, "r²SCAN+rVV10_structure_with_the_dopants_in_the_top_layer": {"cell_A": [[7.131, 0.0, 0.0], [3.565, 6.269, 0.0], [0.0, 0.0, 31.0]], "fractional_positions": {"O": "0.1677 0.3841 0.7745; 0.6745 0.6861 0.7652; 0.6034 0.3183 0.7562; 0.1040 0.7904 0.7561; 0.2714 0.0179 0.7370; 0.7338 0.9669 0.7153; 0.8835 0.3843 0.7048; 0.2776 0.4461 0.7035; 0.4708 0.6901 0.6778; 0.0012 0.0091 0.6676; 0.9375 0.6471 0.6612; 0.4218 0.0952 0.6571; 0.6004 0.3083 0.6394; 0.0696 0.2843 0.6182; 0.6200 0.7625 0.6094; 0.2244 0.6902 0.6072; 0.8148 0.9989 0.5812; 0.3414 0.3134 0.5700; 0.7585 0.4083 0.5655; 0.2750 0.9598 0.5652; 0.9388 0.6179 0.5435; 0.4124 0.5979 0.5227; 0.9605 0.0828 0.5133; 0.5659 0.9992 0.5110; 0.1561 0.3129 0.4847; 0.6861 0.6202 0.4749; 0.0971 0.7231 0.4711; 0.6143 0.2714 0.4696; 0.2805 0.9302 0.4478; 0.7539 0.9091 0.4272; 0.3003 0.4006 0.4173; 0.9075 0.3120 0.4148; 0.4982 0.6273 0.3892; 0.0273 0.9326 0.3798; 0.4359 0.0395 0.3757; 0.9552 0.5841 0.3734; 0.6210 0.2435 0.3523; 0.0936 0.2227 0.3313; 0.6412 0.7190 0.3215; 0.2476 0.6286 0.3190; 0.8465 0.9318 0.2949; 0.3621 0.2548 0.2834; 0.7736 0.3629 0.2824; 0.2977 0.9017 0.2793; 0.9760 0.5451 0.2457; 0.4447 0.5490 0.2325; 0.9790 0.0413 0.2286; 0.6002 0.9454 0.2255", "Ti": "0.3871 0.2166 0.7420", "Hf": "0.4340 0.6623 0.7409; 0.9414 0.6284 0.7337; 0.9269 0.1023 0.7315; 0.7413 0.9657 0.6457; 0.7593 0.4724 0.6440; 0.2636 0.4196 0.6382; 0.2767 0.9344 0.6347; 0.0811 0.2804 0.5484; 0.0942 0.7867 0.5470; 0.6029 0.7336 0.5435; 0.6158 0.2440 0.5399; 0.4221 0.5933 0.4535; 0.4349 0.1013 0.4509; 0.9430 0.0484 0.4478; 0.9556 0.5584 0.4438; 0.7630 0.9071 0.3580; 0.7718 0.4185 0.3549; 0.2848 0.3632 0.3516; 0.2955 0.8728 0.3490; 0.0918 0.2232 0.2645; 0.1321 0.7297 0.2580; 0.6211 0.6905 0.2564; 0.6466 0.1702 0.2538"}}, "notes_on_the_results": {"doubts": ["No film that was relaxed with the dopants in the top layer keeps its phase: the bonds far from them change by 0.49 Å. So the values there, and the segregation energies that count from them, include that rearrangement of the film, and depend on the search.", "The film with the dopants in the second layer is only metastable. Another, in which the bonds far from them change by 0.49 Å, lies 0.47 eV a cell lower in r²SCAN+rVV10. No barrier towards the lower film was calculated, so this one may only rest on a shoulder on the way there.", "The undoped film may have such a lower form too, whether or not its own record has found one, so this doesn't show that the dopants cause it."]}, "run_times": ["a crystal's r²SCAN+rVV10 relaxation in VASP, with steps from PET-MAD, 2 runs (6 to 12 atoms): 218 to 264 s each on 8 vCPUs (AMD EPYC).", "a search of the faces with the learned potential PET-MAD, 2 runs (72 atoms): 217 to 561 s each on 16 vCPUs (AMD EPYC).", "a film's r²SCAN+rVV10 relaxation in VASP, with steps from PET-MAD, 24 runs (72 atoms): 403 to 3,973 s each on 16 vCPUs (AMD EPYC, Intel Xeon).", "a search of the dopants' sites with the learned potential PET-MAD, 6 runs (72 atoms): 248 to 591 s each on 32 vCPUs (AMD EPYC).", "a search of the dopants' sites with the learned potential PET-MAD, 6 runs (72 atoms): 57 to 226 s each on 8 vCPUs (AMD EPYC, Intel Xeon).", "a film's single points in VASP, in r²SCAN+rVV10, r²SCAN, PBEsol and the LDA, with Bader's charges by critic2, 4 runs (72 atoms): 1,275 to 2,675 s each on 16 vCPUs (AMD EPYC, Intel Xeon).", "a film's one-shot HSE06 single point in VASP, after one in r²SCAN+rVV10, 4 runs (72 atoms): 943 to 1,416 s each on 32 vCPUs (AMD EPYC, Intel Xeon).", "a crystal's single points in VASP, in r²SCAN+rVV10, r²SCAN, PBEsol and the LDA, with Bader's charges by critic2, 2 runs (6 to 12 atoms): 170 to 244 s each on 8 vCPUs (AMD EPYC).", "a crystal's one-shot HSE06 single point in VASP, after one in r²SCAN+rVV10, 3 runs (6 to 12 atoms): 135 to 234 s each on 8 vCPUs (AMD EPYC).", "a crystal's r²SCAN+rVV10 relaxation in VASP, with steps from PET-MAD (12 atoms): 473 s on 16 vCPUs (AMD EPYC).", "a crystal's single points in VASP, in r²SCAN+rVV10, r²SCAN, PBEsol and the LDA, with Bader's charges by critic2 (12 atoms): 176 s on 16 vCPUs (AMD EPYC)."]}